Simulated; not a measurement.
{"formula": "Cr2NiIr9", "space_group": "P4/mmm", "property": "relaxed structure and formation energy", "method": {"name": "r²SCAN", "program": "dft", "known_error": "On magnetic metals in our tests, it missed measured formation enthalpies by 0.08 eV per atom and volumes by 2% on average. Its competing phases and elements may have used any of our builds. Put on one zero, their energies agreed within 0.13 meV per atom in nine of ten, but about one magnetic run in fifty ended in another state."}, "notes": ["A learned potential took the relaxation's first steps, and DFT finished it. No distortion of lower symmetry was looked for, except any that an order of spins or orbitals brings, so the crystal may be unstable against one.", "The values with spin–orbit coupling rest on a further run, with no atom moved and the spins started along c. All the others leave it out.", "The hull is built from a list of measured and predicted phases of these elements, in the same method. Most of those were relaxed by a learned potential and then loosely by DFT, which in a few left the potential's cell as it was.", "In our tests the cohesive energies of 22 transition metals missed by 0.4 eV per atom on average, and a compound carries its elements' errors in proportion.", "The states at the Fermi level are averaged over about 0.1 eV.", "A label such as Ir1 counts that element's sites, in the structure's order.", "The formation energy is relative to antiferromagnetic bcc Cr, ferromagnetic fcc Ni and fcc Ir.", "Our list of phases has no other structure of this formula, so none was compared.", "r²SCAN puts the magnetic metals Cr, Fe and Co too low in energy beside many of their compounds, so one that has been made can seem unstable, most of all where that element is among its competing phases. In our tests, the formation energies of CoSb, Co₂P, Zr₂Co, HfCo₂, FeGe, FeSi and Cr₃Si lay about 0.1 to 0.2 eV per atom above measured ones, but those of Pt's alloys with Cr or Fe (CrPt₃, FePt, FePt₃ and Fe₃Pt) lay about as far below.", "r²SCAN can give a metal moments that are too large, or that the real one lacks, and can choose the wrong order."], "structure": {"cell": {"a": 3.795, "c": 11.395}, "sites": [["Cr", "2g", 0, 0, 0.33], ["Ni", "1a", 0, 0, 0], ["Ir", "1c", 0.5, 0.5, 0], ["Ir", "2e", 0, 0.5, 0.5], ["Ir", "2h", 0.5, 0.5, 0.3337], ["Ir", "4i", 0, 0.5, 0.1673]], "relaxed_in": "r²SCAN", "before_relaxation": {"source": "a calculated one from the Alexandria database", "space_group": "P4/mmm", "cell": {"a": 3.812, "c": 11.471}, "sites": [["Cr", "2g", 0, 0, 0.328], ["Ni", "1a", 0, 0, 0], ["Ir", "1c", 0.5, 0.5, 0], ["Ir", "2e", 0, 0.5, 0.5], ["Ir", "2h", 0.5, 0.5, 0.3344], ["Ir", "4i", 0, 0.5, 0.1697]]}}, "values": {"formation_energy_eV_per_atom": -0.147, "energy_above_hull_meV_per_atom": 28, "cohesive_energy_eV_per_atom": 6.46, "band_gap_eV": 0.0, "states_at_fermi_level_per_eV_per_atom": 0.82, "unenhanced_sommerfeld_coefficient_mJ_per_K2_per_mol_of_atoms": 1.93, "density_g_per_cm3": 19.15, "volume_Å3_per_atom": 13.68, "magnetic_order": "ferrimagnetic", "kind_of_order_is_decided_in_this_method": true, "net_moment_μB_per_formula_unit": 1.49, "formation_energy_with_spin_orbit_eV_per_atom": -0.153, "band_gap_with_spin_orbit_eV": 0.0, "states_at_fermi_level_with_spin_orbit_per_eV_per_atom": 0.81, "dimensions_of_bonding": 3, "is_polar": false, "nearest_neighbours_Å": {"Cr–Ir": 2.65, "Ir–Ir": 2.68, "Ni–Ir": 2.68}, "neighbours": {"Cr": "12 Ir (4 at 2.65, 4 at 2.68 and 4 at 2.71 Å) [cuboctahedron]", "Ni": "12 Ir (4 at 2.68 and 8 at 2.69 Å) [cuboctahedron]", "Ir1": "4 Ni at 2.68 Å and 8 Ir at 2.69 Å [cuboctahedron]", "Ir2": "8 Ir at 2.68 Å and 4 Cr at 2.71 Å [cuboctahedron]", "Ir3": "8 Ir at 2.68 Å and 4 Cr at 2.68 Å [cuboctahedron]", "Ir4": "2 Cr at 2.65 Å, 8 Ir (6 at 2.68 and 2 at 2.69 Å) and 2 Ni at 2.69 Å [cuboctahedron]"}, "shortest_distances_of_other_pairs_Å": {"Cr–Ni": 3.76, "Cr–Cr": 3.8, "Ni–Ni": 3.8}, "lowest_mixture_of_other_formulas": [{"formula": "CrIr3", "space_group": "Pm-3m", "share_of_atoms": 0.5, "formation_energy_eV_per_atom": -0.249, "structure_is_from": "the Materials Project"}, {"formula": "CrIr7", "space_group": "Fm-3m", "share_of_atoms": 0.333, "formation_energy_eV_per_atom": -0.14, "structure_is_from": "Alexandria"}, {"formula": "NiIr", "space_group": "I4_1/amd", "share_of_atoms": 0.167, "formation_energy_eV_per_atom": -0.021, "structure_is_from": "Alexandria"}], "energy_above_that_mixture_meV_per_atom": 28}, "run_times": {"relaxation_and_ground_state": ["The learned potential PET-OMat, first guess at the structure, which DFT may not use (12 atoms): 9 s on 4 vCPUs (AMD EPYC).", "r²SCAN single point, 2 runs (12 atoms, spin-polarised): 45 s (50 k-points) and 1.9 min (243 k-points, light settings) on 4 vCPUs (Intel Xeon).", "r²SCAN relaxation, 4 runs (spin-polarised): from 9 s (12 atoms, 486 k-points, 3 steps) to 2.9 min (24 atoms, 128 k-points, 7 steps) on 16 vCPUs, summing to 6.0 min.", "r²SCAN single point, 6 runs (12 atoms, light settings): from 26 s (243 k-points) to 59 s (243 k-points, spin-polarised) on 4 vCPUs (Intel Xeon), summing to 4.1 min.", "r²SCAN single point, 13 runs (spin-polarised): from 8 s (24 atoms, 100 k-points, light settings) to 2.2 min (48 atoms, 64 k-points, light settings) on 16 vCPUs, summing to 8.1 min.", "r²SCAN single point with band energies (12 atoms, 486 k-points, bands at 126 k-points, spin-polarised): 39 s on 16 vCPUs (Intel Xeon).", "r²SCAN single point with density of states (12 atoms, 128 k-points, 1,024-point k-mesh for the density of states, spin-polarised): 22 s on 16 vCPUs (Intel Xeon).", "r²SCAN+SOC single point with density of states (12 atoms, 128 k-points, 1,024-point k-mesh for the density of states): 65 s on 16 vCPUs (Intel Xeon).", "Together these used 4.8 vCPU-hours."]}}